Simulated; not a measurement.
{"formula": "Mg2GeI6", "space_group": "P-31m", "property": "band gap", "method": {"name": "HSE06, without phonons or spin–orbit coupling, but for the values that name the coupling", "program": "dft", "known_error": "In our tests on 31 oxides and halides of Zn, Cd, Ga, In, Ge, Sn or Sb, HSE06's gap was nearly always narrower than the measured one, by 0.55 eV on average."}, "notes": ["HSE06's band edges were sought on its k-mesh, at points where the ground state's bands lie at or near their edges, and where its own levels pointed to a narrower gap. So a place that symmetry doesn't fix is usually taken from those bands, and is only rough.", "The change that spin–orbit coupling makes to the gap is from HSE06 made self-consistent with it.", "Coordinates of k are in the reciprocal axes of the conventional cell."], "structure": {"cell": {"a": 7.251, "c": 6.878}, "sites": [["Mg", "2c", "1/3", "2/3", 0], ["Ge", "1a", 0, 0, 0], ["I", "6k", 0.3407, 0, 0.2454]], "relaxed_in": "r²SCAN+rVV10", "starting_structure": "a calculated one from the Alexandria database"}, "values": {"band_gap_eV": 3.41, "gap_type": "indirect", "valence_top_at": "near k = (0.06, 0.02, 0.5)", "conduction_bottom_at": "near k = (0.32, 0.29, 0.22)", "least_direct_gap_eV": 3.57, "least_direct_gap_at": "A", "band_gap_with_spin_orbit_eV": 3.31, "least_direct_gap_with_spin_orbit_eV": 3.46}, "ground_state": {"method": "r²SCAN+rVV10", "program": "dft", "energy_above_hull_meV_per_atom": 2, "band_gap_eV": 2.97, "band_gap_with_spin_orbit_eV": 2.89, "magnetic_order": "none"}, "run_times": {"this_property": ["HSE06 single point with band energies, 2 runs (9 atoms): 25 s (12 k-points, bands at 3 k-points) and 38 s (4×4×4 k-mesh, bands at 2 k-points) on 16 vCPUs (AMD EPYC).", "HSE06+SOC single point with band energies (9 atoms, 12 k-points, bands at 3 k-points): 2.4 min on 16 vCPUs (AMD EPYC).", "Together these used 55 vCPU-minutes."]}}